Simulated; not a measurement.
{"formula": "AgNiF5", "space_group": "C2/c", "property": "infrared spectrum", "method": {"name": "r²SCAN+U (U = 2.4 eV on Ni), from the harmonic vibrations at Γ and the Born charges, with those charges from Berry phases, and with the electronic permittivity in HSE06", "program": "dft", "known_error": "In our tests of r²SCAN on 200 measured infrared and Raman lines of 41 crystals, half of the frequencies were within 1.6% and nine in ten within 7%, soft ones worst, but no intensity was compared with a measurement; none of those tests was on a magnet."}, "notes": ["In our tests HSE06's electronic permittivity was 5% below the measured one in MnO, and 7 to 25% below PBEsol+U's in four oxides.", "By symmetry, the optical modes are 7Ag + 8Bg, seen in Raman spectra alone; and 12Au + 12Bu, seen in infrared spectra alone.", "Only a few kinds of bond are examined in naming a mode's motion, so it may also stretch others.", "The lines are at their harmonic, transverse frequencies. Stability away from Γ wasn't calculated. Intensities are areas, averaged over directions and for a mole of the formula as it's written. A relative one has the largest as 100, and is null where symmetry forbids the line. Brackets give the direction of the field that is absorbed. Only the main shares of the kinetic energy are given.", "The remaining notes are on the crystal's structure and ground state.", "A non-collinear magnetic order, of which none was calculated, may be lower.", "In our tests on five chlorides and bromides, the gap in r²SCAN with a U was up to 1.5 eV too narrow. We have tested no fluoride, whose gap may be several eV too narrow.", "r²SCAN+U can choose the wrong magnetic order, or give one to a crystal that really has none."], "caution": "Some of these results are doubtful; see the notes after them.", "structure": {"cell": {"a": 7.083, "b": 7.5, "c": 7.498, "beta": 112.05}, "sites": [["Ag", "4a", 0, 0, 0], ["Ni", "4b", 0, 0.5, 0], ["F", "4e", 0, 0.4412, 0.25], ["F", "8f", 0.0374, 0.2483, 0.9493], ["F", "8f", 0.1996, 0.0503, 0.3827]], "relaxed_in": "r²SCAN+U (U = 2.4 eV on Ni)", "starting_structure": "a calculated one, made by putting other elements into a structure from the Materials Project or the Crystallography Open Database and relaxing it with the learned potential PET-OMat"}, "values": {"infrared_active_lines": 24, "strongest_line_cm-1": 535, "its_intensity_km_per_mol": 425, "total_intensity_km_per_mol": 1290, "highest_polar_longitudinal_frequency_cm-1": 619, "lines": [{"frequency_cm-1": 52, "symmetry": "Bu (⊥ b)", "relative_intensity": 0, "raman_active": false, "kinetic_energy": "Ag 47%, F 32%, Ni 20%"}, {"frequency_cm-1": 60, "symmetry": "Au (∥ b)", "relative_intensity": 0, "raman_active": false, "kinetic_energy": "Ag 54%, F 35%"}, {"frequency_cm-1": 72, "symmetry": "Bg", "relative_intensity": null, "raman_active": true, "kinetic_energy": "F 100%"}, {"frequency_cm-1": 101, "symmetry": "Bg", "relative_intensity": null, "raman_active": true, "kinetic_energy": "F 100%"}, {"frequency_cm-1": 105, "symmetry": "Ag", "relative_intensity": null, "raman_active": true, "kinetic_energy": "F 100%"}, {"frequency_cm-1": 112, "symmetry": "Au (∥ b)", "relative_intensity": 0, "raman_active": false, "kinetic_energy": "Ag 77%, F 20%"}, {"frequency_cm-1": 115, "symmetry": "Bu (⊥ b)", "relative_intensity": 1, "raman_active": false, "kinetic_energy": "F 53%, Ag 26%, Ni 20%"}, {"frequency_cm-1": 141, "symmetry": "Bu (⊥ b)", "relative_intensity": 0, "raman_active": false, "kinetic_energy": "F 49%, Ag 27%, Ni 25%"}, {"frequency_cm-1": 150, "symmetry": "Ag", "relative_intensity": null, "raman_active": true, "kinetic_energy": "F 100%"}, {"frequency_cm-1": 165, "symmetry": "Bg", "relative_intensity": null, "raman_active": true, "kinetic_energy": "F 100%"}, {"frequency_cm-1": 174, "symmetry": "Bu (⊥ b)", "relative_intensity": 12, "raman_active": false, "kinetic_energy": "F 71%, Ni 15%"}, {"frequency_cm-1": 178, "symmetry": "Au (∥ b)", "relative_intensity": 1, "raman_active": false, "kinetic_energy": "F 77%"}, {"frequency_cm-1": 182, "symmetry": "Au (∥ b)", "relative_intensity": 2, "raman_active": false, "kinetic_energy": "F 61%, Ni 27%"}, {"frequency_cm-1": 198, "symmetry": "Au (∥ b)", "relative_intensity": 0, "raman_active": false, "kinetic_energy": "Ni 49%, F 35%, Ag 16%"}, {"frequency_cm-1": 208, "symmetry": "Ag", "relative_intensity": null, "raman_active": true, "kinetic_energy": "F 100%"}, {"frequency_cm-1": 211, "symmetry": "Bu (⊥ b)", "relative_intensity": 0, "raman_active": false, "kinetic_energy": "F 68%, Ag 21%"}, {"frequency_cm-1": 222, "symmetry": "Au (∥ b)", "relative_intensity": 1, "raman_active": false, "kinetic_energy": "F 80%"}, {"frequency_cm-1": 222, "symmetry": "Bu (⊥ b)", "relative_intensity": 13, "raman_active": false, "kinetic_energy": "Ni 46%, F 44%"}, {"frequency_cm-1": 235, "symmetry": "Bu (⊥ b)", "relative_intensity": 2, "raman_active": false, "kinetic_energy": "F 53%, Ni 37%"}, {"frequency_cm-1": 241, "symmetry": "Au (∥ b)", "relative_intensity": 15, "raman_active": false, "kinetic_energy": "F 52%, Ni 37%"}, {"frequency_cm-1": 246, "symmetry": "Bg", "relative_intensity": null, "raman_active": true, "kinetic_energy": "F 100%"}, {"frequency_cm-1": 267, "symmetry": "Ag", "relative_intensity": null, "raman_active": true, "kinetic_energy": "F 100%"}, {"frequency_cm-1": 271, "symmetry": "Bg", "relative_intensity": null, "raman_active": true, "kinetic_energy": "F 100%"}, {"frequency_cm-1": 290, "symmetry": "Ag", "relative_intensity": null, "raman_active": true, "kinetic_energy": "F 100%"}, {"frequency_cm-1": 327, "symmetry": "Bu (⊥ b)", "relative_intensity": 11, "raman_active": false, "kinetic_energy": "F 65%, Ni 27%", "motion": "stretches Ni–F"}, {"frequency_cm-1": 342, "symmetry": "Au (∥ b)", "relative_intensity": 3, "raman_active": false, "kinetic_energy": "Ni 58%, F 38%", "motion": "stretches Ni–F"}, {"frequency_cm-1": 343, "symmetry": "Bu (⊥ b)", "relative_intensity": 11, "raman_active": false, "kinetic_energy": "F 55%, Ni 32%", "motion": "stretches Ni–F"}, {"frequency_cm-1": 343, "symmetry": "Au (∥ b)", "relative_intensity": 0, "raman_active": false, "kinetic_energy": "F 53%, Ni 34%", "motion": "stretches Ni–F"}, {"frequency_cm-1": 380, "symmetry": "Au (∥ b)", "relative_intensity": 0, "raman_active": false, "kinetic_energy": "F 56%, Ni 39%", "motion": "stretches Ni–F"}, {"frequency_cm-1": 437, "symmetry": "Ag", "relative_intensity": null, "raman_active": true, "kinetic_energy": "F 100%", "motion": "stretches Ag–F"}, {"frequency_cm-1": 440, "symmetry": "Bg", "relative_intensity": null, "raman_active": true, "kinetic_energy": "F 100%", "motion": "stretches Ag–F"}, {"frequency_cm-1": 466, "symmetry": "Bg", "relative_intensity": null, "raman_active": true, "kinetic_energy": "F 100%", "motion": "stretches Ag–F and Ni–F"}, {"frequency_cm-1": 470, "symmetry": "Ag", "relative_intensity": null, "raman_active": true, "kinetic_energy": "F 100%", "motion": "stretches Ag–F and Ni–F"}, {"frequency_cm-1": 498, "symmetry": "Bg", "relative_intensity": null, "raman_active": true, "kinetic_energy": "F 100%", "motion": "stretches Ni–F"}, {"frequency_cm-1": 535, "symmetry": "Bu (⊥ b)", "relative_intensity": 100, "raman_active": false, "kinetic_energy": "F 78%, Ni 15%", "motion": "stretches Ni–F"}, {"frequency_cm-1": 543, "symmetry": "Bu (⊥ b)", "relative_intensity": 33, "raman_active": false, "kinetic_energy": "F 79%, Ag 16%", "motion": "stretches Ag–F and Ni–F"}, {"frequency_cm-1": 544, "symmetry": "Au (∥ b)", "relative_intensity": 3, "raman_active": false, "kinetic_energy": "F 76%, Ag 23%", "motion": "stretches Ag–F"}, {"frequency_cm-1": 585, "symmetry": "Bu (⊥ b)", "relative_intensity": 4, "raman_active": false, "kinetic_energy": "F 80%, Ag 19%", "motion": "stretches Ag–F"}, {"frequency_cm-1": 590, "symmetry": "Au (∥ b)", "relative_intensity": 91, "raman_active": false, "kinetic_energy": "F 80%, Ag 19%", "motion": "stretches Ag–F"}]}, "ground_state": {"method": "r²SCAN+U", "program": "dft", "energy_above_hull_meV_per_atom": 19, "magnetic_order": "antiferromagnetic"}, "notes_on_the_results": {"notes": ["The second strongest line, at 590 cm⁻¹, is 91% as strong as the strongest, so a small error could make them change places.", "The Born charges, as means over directions and each element's atoms, are 2.43 for Ag, 2.01 for Ni and −0.89 for F. A line's dipole needn't follow from the mean Born charges, since their principal values run from 1.29 to 3.36 for Ag and from −1.81 to −0.26 for F."]}, "run_times": {"this_property": ["r²SCAN+U finite-difference Γ-point phonons with their ground state (28 atoms, 120 k-points, spin-polarised): 23 min on 16 vCPUs (AMD EPYC).", "r²SCAN+U single point with Berry-phase polarisation, 22 runs (28 atoms, 150 k-points, spin-polarised): 34 s to 4.0 min each on 16 vCPUs, summing to 48 min.", "HSE06 single point (28 atoms, 3×3×3 k-mesh, spin-polarised): 51 s on 16 vCPUs (AMD EPYC).", "HSE06 DFPT permittivity and Born charges with their ground state (28 atoms, 3×3×3 k-mesh, further k-points of its own for the field's response, spin-polarised): 33 min on 32 vCPUs (AMD EPYC).", "Together these used 37 vCPU-hours."]}}